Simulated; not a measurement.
{"material": "amorphous Hf₀.₉La₀.₁O₁.₉₅ on 4H-SiC", "family": "amorphous insulators on GaN and silicon carbide", "design": {"channel": "4H-SiC", "host": "Hf", "guest": "La", "share": 0.1, "nitrogen": 0}, "what": "one periodic stack of amorphous Hf₀.₉La₀.₁O₁.₉₅ and 4H-SiC(0001), with two interfaces", "formula": "Hf32La4C120H24O82Si120", "method": "Quenched from the melt with the learned potential PET-MAD, and partly relaxed in r²SCAN with the channel's inner planes held. The barriers use this stack's line-up, HSE06 edges for the channel, and dielectric-dependent PBE0 edges for the vibrating glass. The channel is two mirrored halves, whose backs are capped with hydrogen and face each other across a gap.", "check_against_measurements": {"summary": "Barriers for holes were compared with 18 photoemission values from three groups, mostly of simple oxides on GaN. A change of insulator within one group's values was 0.63 eV off, against 1.03 eV for predicting no change, but among the metal oxides alone it was hardly better than predicting no change. Barriers for electrons failed the same check (1.6 eV off, no better than no change), and oxynitrides, the interface's own dipole and the other properties are unchecked.", "properties": {"barrier for holes": {"bar": "missed, with an error in a change of 0.63 eV, where 0.5 was allowed and predicting no change gives 1.03", "least_change_taken_as_resolved": "0.65 eV"}}, "failed": {"barrier for electrons": "an error in a change of 1.63 eV, against a bar of 0.50 and 1.60 for predicting no change"}}, "known_limit": "Against 12 measured cases on GaN and SiC, ten of this method's conduction edges were within about 0.8 eV, as often high as low. MgO's was about 3 eV too low, and that of an oxide of Al and Ti 1.5 eV too high. So a change in the barrier for electrons between insulators was no better than predicting none.", "caveats": ["By our own rule, a cell is partly crystallised if its cations' strongest Bragg peak is over half a perfect crystal's. Glassy ones have 0.15 to 0.4 of it, and some lie between.", "The hybrid's gaps of these glasses can miss those of real films by about 2 eV either way. Silica's is 9.9 eV against a measured 8.9 (Afanas'ev and Stesmans, 2000), and MgO's barriers on GaN are 2.3 eV for holes and 0.1 for electrons, against a measured 1.2 and 2.8 (Supardan and colleagues, 2019)."], "against_photoemission": "This very pair wasn't compared. In the check's HfO₂ on 4H-SiC, the insulator's conduction edge over the channel's valence edge is 0.23 eV above one group's measured value, and the barrier for holes is 0.57 eV above one group's measured value. This design may miss by another amount.", "quench_ps": 13.8, "partly_crystallised": false, "strongest_bragg_peak_of_the_cations": 0.351, "barriers_ev": {"electrons": 0.75, "holes": 2.19}, "r2scan_gap_at_one_k_point_ev": 2.701, "largest_force_left_ev_angstrom": 0.08, "structure_from_learned_potential": {"lattice_angstrom": [[9.228, 5.328, 0.0], [-9.228, 5.328, 0.0], [0.0, 0.0, 45.523]], "sites_fractional": [["Si", 0.0039, 0.5027, 0.602], ["Si", 0.1651, 0.8335, 0.601], ["Si", 0.9995, 0.0055, 0.6032], ["Si", 0.168, 0.3347, 0.6023], ["Si", 0.3389, 0.6723, 0.602], ["Si", 0.3313, 0.1705, 0.599], ["Si", 0.5002, 0.5043, 0.603], ["Si", 0.6666, 0.8336, 0.604], ["Si", 0.4997, 0.0065, 0.6031], ["Si", 0.6679, 0.3381, 0.6018], ["Si", 0.8331, 0.6658, 0.6022], ["Si", 0.8314, 0.1672, 0.602], ["C", 0.1702, 0.6699, 0.5879], ["C", 0.3321, 0.0017, 0.588], ["C", 0.1642, 0.1688, 0.5873], ["C", 0.3337, 0.5025, 0.5888], ["C", 0.5034, 0.8397, 0.5892], ["C", 0.5002, 0.3382, 0.5881], ["C", 0.6658, 0.6679, 0.5889], ["C", 0.8314, 0.9999, 0.589], ["C", 0.6663, 0.1692, 0.5884], ["C", 0.8366, 0.5017, 0.588], ["C", 1.0, 0.8371, 0.5889], ["C", 0.0007, 0.3337, 0.5888], ["Si", 0.1673, 0.6672, 0.5466], ["Si", 0.3332, 0.9998, 0.5465], ["Si", 0.1655, 0.1668, 0.5463], ["Si", 0.3334, 0.5003, 0.547], ["Si", 0.5011, 0.8348, 0.5473], ["Si", 0.5004, 0.335, 0.5466], ["Si", 0.6662, 0.6668, 0.5471], ["Si", 0.8326, 0.9994, 0.5472], ["Si", 0.6666, 0.1668, 0.5469], ["Si", 0.834, 0.5002, 0.5468], ["Si", 0.9999, 0.8342, 0.5471], ["Si", 0.0, 0.3332, 0.547], ["C", 0.1667, 0.5, 0.533], ["C", 0.3333, 0.8333, 0.533], ["C", 0.1667, 1.0, 0.533], ["C", 0.3333, 0.3333, 0.533], ["C", 0.5, 0.6667, 0.533], ["C", 0.5, 0.1667, 0.533], ["C", 0.6667, 0.5, 0.533], ["C", 0.8333, 0.8333, 0.533], ["C", 0.6667, 1.0, 0.533], ["C", 0.8333, 0.3333, 0.533], ["C", 0.0, 0.6667, 0.533], ["C", 0.0, 0.1667, 0.533], ["Si", 0.1667, 0.5, 0.4914], ["Si", 0.3333, 0.8333, 0.4914], ["Si", 0.1667, 1.0, 0.4914], ["Si", 0.3333, 0.3333, 0.4914], ["Si", 0.5, 0.6667, 0.4914], ["Si", 0.5, 0.1667, 0.4914], ["Si", 0.6667, 0.5, 0.4914], ["Si", 0.8333, 0.8333, 0.4914], ["Si", 0.6667, 1.0, 0.4914], ["Si", 0.8333, 0.3333, 0.4914], ["Si", 0.0, 0.6667, 0.4914], ["Si", 0.0, 0.1667, 0.4914], ["C", 0.1667, 0.6667, 0.4775], ["C", 0.3333, 0.0, 0.4775], ["C", 0.1667, 0.1667, 0.4775], ["C", 0.3333, 0.5, 0.4775], ["C", 0.5, 0.8333, 0.4775], ["C", 0.5, 0.3333, 0.4775], ["C", 0.6667, 0.6667, 0.4775], ["C", 0.8333, 0.0, 0.4775], ["C", 0.6667, 0.1667, 0.4775], ["C", 0.8333, 0.5, 0.4775], ["C", 0.0, 0.8333, 0.4775], ["C", 0.0, 0.3333, 0.4775], ["Si", 0.1667, 0.6667, 0.436], ["Si", 0.3333, 0.0, 0.436], ["Si", 0.1667, 0.1667, 0.436], ["Si", 0.3333, 0.5, 0.436], ["Si", 0.5, 0.8333, 0.436], ["Si", 0.5, 0.3333, 0.436], ["Si", 0.6667, 0.6667, 0.436], ["Si", 0.8333, 0.0, 0.436], ["Si", 0.6667, 0.1667, 0.436], ["Si", 0.8333, 0.5, 0.436], ["Si", 0.0, 0.8333, 0.436], ["Si", 0.0, 0.3333, 0.436], ["C", 1.0, 0.5, 0.4224], ["C", 0.1667, 0.8333, 0.4224], ["C", 0.0, 0.0, 0.4224], ["C", 0.1667, 0.3333, 0.4224], ["C", 0.3333, 0.6667, 0.4224], ["C", 0.3333, 0.1667, 0.4224], ["C", 0.5, 0.5, 0.4224], ["C", 0.6667, 0.8333, 0.4224], ["C", 0.5, 1.0, 0.4224], ["C", 0.6667, 0.3333, 0.4224], ["C", 0.8333, 0.6667, 0.4224], ["C", 0.8333, 0.1667, 0.4224], ["Si", 1.0, 0.5, 0.3808], ["Si", 0.1667, 0.8333, 0.3808], ["Si", 0.0, 0.0, 0.3808], ["Si", 0.1667, 0.3333, 0.3808], ["Si", 0.3333, 0.6667, 0.3808], ["Si", 0.3333, 0.1667, 0.3808], ["Si", 0.5, 0.5, 0.3808], ["Si", 0.6667, 0.8333, 0.3808], ["Si", 0.5, 1.0, 0.3808], ["Si", 0.6667, 0.3333, 0.3808], ["Si", 0.8333, 0.6667, 0.3808], ["Si", 0.8333, 0.1667, 0.3808], ["C", 0.1667, 0.6667, 0.3669], ["C", 0.3333, 0.0, 0.3669], ["C", 0.1667, 0.1667, 0.3669], ["C", 0.3333, 0.5, 0.3669], ["C", 0.5, 0.8333, 0.3669], ["C", 0.5, 0.3333, 0.3669], ["C", 0.6667, 0.6667, 0.3669], ["C", 0.8333, 0.0, 0.3669], ["C", 0.6667, 0.1667, 0.3669], ["C", 0.8333, 0.5, 0.3669], ["C", 0.0, 0.8333, 0.3669], ["C", 0.0, 0.3333, 0.3669], ["H", 0.1667, 0.6667, 0.3434], ["H", 0.3333, 0.0, 0.3434], ["H", 0.1667, 0.1667, 0.3434], ["H", 0.3333, 0.5, 0.3434], ["H", 0.5, 0.8333, 0.3434], ["H", 0.5, 0.3333, 0.3434], ["H", 0.6667, 0.6667, 0.3434], ["H", 0.8333, 0.0, 0.3434], ["H", 0.6667, 0.1667, 0.3434], ["H", 0.8333, 0.5, 0.3434], ["H", 0.0, 0.8333, 0.3434], ["H", 0.0, 0.3333, 0.3434], ["Si", 0.9984, 0.4969, 0.0023], ["Si", 0.1665, 0.8325, 0.9997], ["Si", 0.9925, 0.9933, 0.9986], ["Si", 0.1631, 0.3291, 0.0003], ["Si", 0.3302, 0.6622, 0.0], ["Si", 0.3307, 0.1627, 0.9995], ["Si", 0.4983, 0.4994, 0.9989], ["Si", 0.6631, 0.8349, 0.0004], ["Si", 0.4976, 0.9993, 0.9998], ["Si", 0.6663, 0.3345, 0.0007], ["Si", 0.8333, 0.6674, 0.0012], ["Si", 0.829, 0.1641, 0.0007], ["C", 0.1658, 0.6652, 0.0138], ["C", 0.332, 0.9989, 0.0139], ["C", 0.1628, 0.1617, 0.0125], ["C", 0.332, 0.4969, 0.0137], ["C", 0.4954, 0.8312, 0.0137], ["C", 0.4974, 0.3326, 0.013], ["C", 0.6642, 0.6665, 0.0131], ["C", 0.8303, 0.9981, 0.014], ["C", 0.6635, 0.1666, 0.0141], ["C", 0.8322, 0.4994, 0.0146], ["C", 0.0001, 0.8325, 0.0139], ["C", 0.9975, 0.3299, 0.0145], ["Si", 0.1669, 0.6669, 0.0554], ["Si", 0.3331, 1.0, 0.0552], ["Si", 0.1658, 0.1654, 0.0547], ["Si", 0.3335, 0.4996, 0.0552], ["Si", 0.4991, 0.833, 0.0552], ["Si", 0.4993, 0.3332, 0.055], ["Si", 0.6659, 0.6667, 0.0551], ["Si", 0.833, 0.9996, 0.0553], ["Si", 0.6659, 0.1666, 0.0554], ["Si", 0.8331, 0.4998, 0.0558], ["Si", 0.0003, 0.8336, 0.0552], ["Si", 0.9996, 0.3325, 0.0556], ["C", 0.1667, 0.5, 0.069], ["C", 0.3333, 0.8333, 0.069], ["C", 0.1667, 1.0, 0.069], ["C", 0.3333, 0.3333, 0.069], ["C", 0.5, 0.6667, 0.069], ["C", 0.5, 0.1667, 0.069], ["C", 0.6667, 0.5, 0.069], ["C", 0.8333, 0.8333, 0.069], ["C", 0.6667, 1.0, 0.069], ["C", 0.8333, 0.3333, 0.069], ["C", 0.0, 0.6667, 0.069], ["C", 0.0, 0.1667, 0.069], ["Si", 0.1667, 0.5, 0.1106], ["Si", 0.3333, 0.8333, 0.1106], ["Si", 0.1667, 1.0, 0.1106], ["Si", 0.3333, 0.3333, 0.1106], ["Si", 0.5, 0.6667, 0.1106], ["Si", 0.5, 0.1667, 0.1106], ["Si", 0.6667, 0.5, 0.1106], ["Si", 0.8333, 0.8333, 0.1106], ["Si", 0.6667, 1.0, 0.1106], ["Si", 0.8333, 0.3333, 0.1106], ["Si", 0.0, 0.6667, 0.1106], ["Si", 0.0, 0.1667, 0.1106], ["C", 0.1667, 0.6667, 0.1245], ["C", 0.3333, 0.0, 0.1245], ["C", 0.1667, 0.1667, 0.1245], ["C", 0.3333, 0.5, 0.1245], ["C", 0.5, 0.8333, 0.1245], ["C", 0.5, 0.3333, 0.1245], ["C", 0.6667, 0.6667, 0.1245], ["C", 0.8333, 0.0, 0.1245], ["C", 0.6667, 0.1667, 0.1245], ["C", 0.8333, 0.5, 0.1245], ["C", 0.0, 0.8333, 0.1245], ["C", 0.0, 0.3333, 0.1245], ["Si", 0.1667, 0.6667, 0.1659], ["Si", 0.3333, 0.0, 0.1659], ["Si", 0.1667, 0.1667, 0.1659], ["Si", 0.3333, 0.5, 0.1659], ["Si", 0.5, 0.8333, 0.1659], ["Si", 0.5, 0.3333, 0.1659], ["Si", 0.6667, 0.6667, 0.1659], ["Si", 0.8333, 0.0, 0.1659], ["Si", 0.6667, 0.1667, 0.1659], ["Si", 0.8333, 0.5, 0.1659], ["Si", 0.0, 0.8333, 0.1659], ["Si", 0.0, 0.3333, 0.1659], ["C", 1.0, 0.5, 0.1796], ["C", 0.1667, 0.8333, 0.1796], ["C", 0.0, 0.0, 0.1796], ["C", 0.1667, 0.3333, 0.1796], ["C", 0.3333, 0.6667, 0.1796], ["C", 0.3333, 0.1667, 0.1796], ["C", 0.5, 0.5, 0.1796], ["C", 0.6667, 0.8333, 0.1796], ["C", 0.5, 1.0, 0.1796], ["C", 0.6667, 0.3333, 0.1796], ["C", 0.8333, 0.6667, 0.1796], ["C", 0.8333, 0.1667, 0.1796], ["Si", 1.0, 0.5, 0.2212], ["Si", 0.1667, 0.8333, 0.2212], ["Si", 0.0, 0.0, 0.2212], ["Si", 0.1667, 0.3333, 0.2212], ["Si", 0.3333, 0.6667, 0.2212], ["Si", 0.3333, 0.1667, 0.2212], ["Si", 0.5, 0.5, 0.2212], ["Si", 0.6667, 0.8333, 0.2212], ["Si", 0.5, 1.0, 0.2212], ["Si", 0.6667, 0.3333, 0.2212], ["Si", 0.8333, 0.6667, 0.2212], ["Si", 0.8333, 0.1667, 0.2212], ["C", 0.1667, 0.6667, 0.2351], ["C", 0.3333, 0.0, 0.2351], ["C", 0.1667, 0.1667, 0.2351], ["C", 0.3333, 0.5, 0.2351], ["C", 0.5, 0.8333, 0.2351], ["C", 0.5, 0.3333, 0.2351], ["C", 0.6667, 0.6667, 0.2351], ["C", 0.8333, 0.0, 0.2351], ["C", 0.6667, 0.1667, 0.2351], ["C", 0.8333, 0.5, 0.2351], ["C", 0.0, 0.8333, 0.2351], ["C", 0.0, 0.3333, 0.2351], ["H", 0.1667, 0.6667, 0.2586], ["H", 0.3333, 0.0, 0.2586], ["H", 0.1667, 0.1667, 0.2586], ["H", 0.3333, 0.5, 0.2586], ["H", 0.5, 0.8333, 0.2586], ["H", 0.5, 0.3333, 0.2586], ["H", 0.6667, 0.6667, 0.2586], ["H", 0.8333, 0.0, 0.2586], ["H", 0.6667, 0.1667, 0.2586], ["H", 0.8333, 0.5, 0.2586], ["H", 0.0, 0.8333, 0.2586], ["H", 0.0, 0.3333, 0.2586], ["O", 0.3947, 0.3609, 0.9046], ["O", 0.8079, 0.2572, 0.7986], ["O", 0.0622, 0.4415, 0.7379], ["Hf", 0.6312, 0.7489, 0.7974], ["Hf", 0.7116, 0.3286, 0.8762], ["Hf", 0.9157, 0.1985, 0.8827], ["O", 0.8456, 0.5787, 0.7459], ["O", 0.6839, 0.7115, 0.7571], ["Hf", 0.9052, 0.4688, 0.716], ["O", 0.1689, 0.8299, 0.6384], ["O", 0.1133, 0.3365, 0.9003], ["O", 0.8282, 0.551, 0.8624], ["Hf", 0.4015, 0.8382, 0.7244], ["Hf", 0.9719, 0.9647, 0.8359], ["O", 0.754, 0.9324, 0.824], ["O", 0.3253, 0.6436, 0.9637], ["O", 0.5499, 0.8908, 0.7865], ["Hf", 0.9514, 0.2566, 0.7631], ["O", 0.8819, 0.8428, 0.871], ["O", 0.3405, 0.1615, 0.963], ["O", 0.7188, 0.146, 0.86], ["O", 0.0028, 0.1562, 0.849], ["O", 0.3221, 0.8615, 0.687], ["O", 0.6823, 0.4428, 0.9105], ["Hf", 0.308, 0.4243, 0.8764], ["O", 0.7063, 0.7092, 0.6986], ["O", 0.9466, 0.7105, 0.9126], ["Hf", 0.521, 0.6867, 0.9352], ["Hf", 0.351, 0.3309, 0.6667], ["Hf", 0.7858, 0.8975, 0.7287], ["O", 0.694, 0.7157, 0.9138], ["O", 0.9995, 0.0224, 0.6391], ["O", 0.508, 0.1169, 0.805], ["O", 0.1745, 0.3246, 0.639], ["O", 0.1564, 0.3336, 0.9646], ["O", 0.6489, 0.838, 0.9642], ["Hf", 0.6682, 0.062, 0.9338], ["Hf", 0.6256, 0.521, 0.73], ["Hf", 0.5314, 0.6897, 0.673], ["O", 0.1844, 0.2899, 0.6947], ["O", 0.6734, 0.3548, 0.9642], ["O", 0.9688, 0.9697, 0.9635], ["Hf", 0.7028, 0.6476, 0.8696], ["O", 0.0167, 0.6206, 0.8012], ["Hf", 0.6404, 0.0359, 0.8221], ["O", 0.4999, 0.5017, 0.9618], ["O", 0.4856, 0.6263, 0.8694], ["O", 0.413, 0.4679, 0.7527], ["O", 0.8372, 0.6649, 0.9654], ["O", 0.1581, 0.9963, 0.6899], ["O", 0.0179, 0.5219, 0.9131], ["O", 0.7102, 0.4282, 0.701], ["O", 0.4654, 0.0418, 0.7377], ["La", 0.9334, 0.813, 0.6738], ["O", 0.5356, 0.2802, 0.8554], ["O", 0.3167, 0.3391, 0.8369], ["O", 0.8389, 0.032, 0.9116], ["Hf", 0.3664, 0.1702, 0.828], ["O", 0.6561, 0.8168, 0.6404], ["O", 0.6765, 0.6436, 0.8275], ["O", 0.1799, 0.0062, 0.84], ["O", 0.8342, 0.0459, 0.7591], ["O", 0.3099, 0.6163, 0.692], ["La", 0.2981, 0.7478, 0.798], ["O", 0.1484, 0.2693, 0.7554], ["Hf", 0.919, 0.892, 0.9227], ["La", 0.6705, 0.2159, 0.6731], ["Hf", 0.4958, 0.3142, 0.9352], ["Hf", 0.313, 0.0174, 0.6639], ["O", 0.4831, 0.1349, 0.9169], ["O", 0.9201, 0.321, 0.6869], ["O", 0.1044, 0.3944, 0.7993], ["O", 0.9705, 0.8883, 0.7365], ["O", 0.4865, 0.507, 0.6402], ["Hf", 0.6034, 0.1942, 0.7642], ["La", 0.2242, 0.0888, 0.7371], ["O", 0.529, 0.8636, 0.9125], ["O", 0.3128, 0.2068, 0.7885], ["O", 0.4165, 0.604, 0.8035], ["O", 0.0354, 0.648, 0.6935], ["Hf", 0.8568, 0.5296, 0.9389], ["O", 0.7869, 0.2673, 0.741], ["O", 0.1959, 0.6296, 0.8536], ["O", 0.1778, 0.8393, 0.964], ["O", 0.7804, 0.2508, 0.9117], ["O", 0.9352, 0.3992, 0.8623], ["O", 0.501, 0.0027, 0.9639], ["O", 0.3177, 0.6663, 0.7496], ["O", 0.3234, 0.5855, 0.9104], ["Hf", 0.2784, 0.9664, 0.9295], ["O", 0.3218, 0.173, 0.6352], ["O", 0.4243, 0.2076, 0.6867], ["O", 0.9983, 0.4936, 0.9659], ["O", 0.4892, 0.0217, 0.6391], ["O", 0.5667, 0.3452, 0.7556], ["Hf", 0.9893, 0.1931, 0.6677], ["O", 0.46, 0.8887, 0.843], ["Hf", 0.2978, 0.3886, 0.7913], ["Hf", 0.2625, 0.4673, 0.7258], ["Hf", 0.9824, 0.7567, 0.7689], ["O", 0.2445, 0.8143, 0.8972], ["O", 0.0319, 0.5161, 0.6373], ["Hf", 0.3901, 0.7628, 0.8775], ["O", 0.8873, 0.0248, 0.694], ["O", 0.6634, 0.3412, 0.637], ["O", 0.1313, 0.0021, 0.914], ["O", 0.8126, 0.1553, 0.9654], ["O", 0.833, 0.6626, 0.6371], ["O", 0.194, 0.8589, 0.7621], ["O", 0.8317, 0.1667, 0.6381], ["Hf", 0.0405, 0.6435, 0.8798], ["Hf", 0.1513, 0.473, 0.9374], ["O", 0.9338, 0.8586, 0.7984], ["Hf", 0.1809, 0.661, 0.6641], ["Hf", 0.9674, 0.437, 0.8193], ["O", 0.4594, 0.4906, 0.6978], ["O", 0.5777, 0.8516, 0.7072], ["O", 0.3521, 0.6795, 0.6383]]}, "structure_after_r2scan": {"lattice_angstrom": [[9.228, 5.328, 0.0], [-9.228, 5.328, 0.0], [0.0, 0.0, 45.523]], "sites_fractional": [["Si", 0.0047, 0.5023, 0.602], ["Si", 0.1662, 0.8324, 0.601], ["Si", 0.0006, 0.0041, 0.603], ["Si", 0.1692, 0.3337, 0.6021], ["Si", 0.3396, 0.671, 0.6014], ["Si", 0.332, 0.169, 0.5989], ["Si", 0.5011, 0.5032, 0.6025], ["Si", 0.6674, 0.8325, 0.6036], ["Si", 0.5017, 0.0055, 0.6026], ["Si", 0.6688, 0.3373, 0.6016], ["Si", 0.8336, 0.6653, 0.602], ["Si", 0.8334, 0.1667, 0.6019], ["C", 0.1708, 0.6691, 0.5878], ["C", 0.3332, 0.0007, 0.588], ["C", 0.1654, 0.1678, 0.5872], ["C", 0.3345, 0.5015, 0.5885], ["C", 0.5042, 0.8386, 0.5889], ["C", 0.5007, 0.3368, 0.588], ["C", 0.6667, 0.6672, 0.5886], ["C", 0.8325, 0.9992, 0.5889], ["C", 0.6681, 0.1689, 0.5883], ["C", 0.8372, 0.5013, 0.588], ["C", 0.001, 0.8361, 0.5889], ["C", 0.0019, 0.3336, 0.5888], ["Si", 0.1673, 0.6671, 0.5465], ["Si", 0.3332, 0.9996, 0.5465], ["Si", 0.1656, 0.1666, 0.5463], ["Si", 0.3334, 0.4999, 0.5468], ["Si", 0.5013, 0.8348, 0.5471], ["Si", 0.5004, 0.3347, 0.5466], ["Si", 0.6663, 0.6666, 0.5471], ["Si", 0.8327, 0.9992, 0.5472], ["Si", 0.667, 0.1667, 0.5469], ["Si", 0.8342, 0.5, 0.5468], ["Si", 0.0001, 0.8341, 0.5471], ["Si", 0.0003, 0.3332, 0.547], ["C", 0.1667, 0.5, 0.533], ["C", 0.3333, 0.8333, 0.533], ["C", 0.1667, 1.0, 0.533], ["C", 0.3333, 0.3333, 0.533], ["C", 0.5, 0.6667, 0.533], ["C", 0.5, 0.1667, 0.533], ["C", 0.6667, 0.5, 0.533], ["C", 0.8333, 0.8333, 0.533], ["C", 0.6667, 1.0, 0.533], ["C", 0.8333, 0.3333, 0.533], ["C", 0.0, 0.6667, 0.533], ["C", 0.0, 0.1667, 0.533], ["Si", 0.1667, 0.5, 0.4914], ["Si", 0.3333, 0.8333, 0.4914], ["Si", 0.1667, 1.0, 0.4914], ["Si", 0.3333, 0.3333, 0.4914], ["Si", 0.5, 0.6667, 0.4914], ["Si", 0.5, 0.1667, 0.4914], ["Si", 0.6667, 0.5, 0.4914], ["Si", 0.8333, 0.8333, 0.4914], ["Si", 0.6667, 1.0, 0.4914], ["Si", 0.8333, 0.3333, 0.4914], ["Si", 0.0, 0.6667, 0.4914], ["Si", 0.0, 0.1667, 0.4914], ["C", 0.1667, 0.6667, 0.4775], ["C", 0.3333, 0.0, 0.4775], ["C", 0.1667, 0.1667, 0.4775], ["C", 0.3333, 0.5, 0.4775], ["C", 0.5, 0.8333, 0.4775], ["C", 0.5, 0.3333, 0.4775], ["C", 0.6667, 0.6667, 0.4775], ["C", 0.8333, 0.0, 0.4775], ["C", 0.6667, 0.1667, 0.4775], ["C", 0.8333, 0.5, 0.4775], ["C", 0.0, 0.8333, 0.4775], ["C", 0.0, 0.3333, 0.4775], ["Si", 0.1667, 0.6667, 0.436], ["Si", 0.3333, 0.0, 0.436], ["Si", 0.1667, 0.1667, 0.436], ["Si", 0.3333, 0.5, 0.436], ["Si", 0.5, 0.8333, 0.436], ["Si", 0.5, 0.3333, 0.436], ["Si", 0.6667, 0.6667, 0.436], ["Si", 0.8333, 0.0, 0.436], ["Si", 0.6667, 0.1667, 0.436], ["Si", 0.8333, 0.5, 0.436], ["Si", 0.0, 0.8333, 0.436], ["Si", 0.0, 0.3333, 0.436], ["C", 1.0, 0.5, 0.4224], ["C", 0.1667, 0.8333, 0.4224], ["C", 0.0, 0.0, 0.4224], ["C", 0.1667, 0.3333, 0.4224], ["C", 0.3333, 0.6667, 0.4224], ["C", 0.3333, 0.1667, 0.4224], ["C", 0.5, 0.5, 0.4224], ["C", 0.6667, 0.8333, 0.4224], ["C", 0.5, 1.0, 0.4224], ["C", 0.6667, 0.3333, 0.4224], ["C", 0.8333, 0.6667, 0.4224], ["C", 0.8333, 0.1667, 0.4224], ["Si", 1.0, 0.5, 0.3808], ["Si", 0.1667, 0.8333, 0.3808], ["Si", 0.0, 0.0, 0.3808], ["Si", 0.1667, 0.3333, 0.3808], ["Si", 0.3333, 0.6667, 0.3808], ["Si", 0.3333, 0.1667, 0.3808], ["Si", 0.5, 0.5, 0.3808], ["Si", 0.6667, 0.8333, 0.3808], ["Si", 0.5, 1.0, 0.3808], ["Si", 0.6667, 0.3333, 0.3808], ["Si", 0.8333, 0.6667, 0.3808], ["Si", 0.8333, 0.1667, 0.3808], ["C", 0.1667, 0.6667, 0.3669], ["C", 0.3333, 0.0, 0.3669], ["C", 0.1667, 0.1667, 0.3669], ["C", 0.3333, 0.5, 0.3669], ["C", 0.5, 0.8333, 0.3669], ["C", 0.5, 0.3333, 0.3669], ["C", 0.6667, 0.6667, 0.3669], ["C", 0.8333, 0.0, 0.3669], ["C", 0.6667, 0.1667, 0.3669], ["C", 0.8333, 0.5, 0.3669], ["C", 0.0, 0.8333, 0.3669], ["C", 0.0, 0.3333, 0.3669], ["H", 0.1667, 0.6667, 0.3434], ["H", 0.3333, 0.0, 0.3434], ["H", 0.1667, 0.1667, 0.3434], ["H", 0.3333, 0.5, 0.3434], ["H", 0.5, 0.8333, 0.3434], ["H", 0.5, 0.3333, 0.3434], ["H", 0.6667, 0.6667, 0.3434], ["H", 0.8333, 0.0, 0.3434], ["H", 0.6667, 0.1667, 0.3434], ["H", 0.8333, 0.5, 0.3434], ["H", 0.0, 0.8333, 0.3434], ["H", 0.0, 0.3333, 0.3434], ["Si", 0.9993, 0.4967, 0.0025], ["Si", 0.167, 0.8321, 0.9996], ["Si", 0.9936, 0.9931, 0.9991], ["Si", 0.1637, 0.3285, 0.0005], ["Si", 0.33, 0.661, 0.9999], ["Si", 0.3304, 0.1617, 0.9994], ["Si", 0.4979, 0.4979, 0.9992], ["Si", 0.6639, 0.8338, 0.0], ["Si", 0.4987, 0.9992, 0.9992], ["Si", 0.6659, 0.3335, 0.0006], ["Si", 0.8342, 0.6682, 0.0006], ["Si", 0.8315, 0.164, 0.0012], ["C", 0.1663, 0.6651, 0.0138], ["C", 0.3329, 0.9984, 0.0135], ["C", 0.1633, 0.1614, 0.0127], ["C", 0.3321, 0.4963, 0.0138], ["C", 0.4963, 0.8308, 0.0132], ["C", 0.4974, 0.3315, 0.013], ["C", 0.6649, 0.6661, 0.0129], ["C", 0.8306, 0.997, 0.0142], ["C", 0.6646, 0.1663, 0.0138], ["C", 0.8324, 0.4996, 0.0142], ["C", 0.0005, 0.8318, 0.014], ["C", 0.9987, 0.3301, 0.0147], ["Si", 0.1671, 0.6669, 0.0553], ["Si", 0.3334, 0.9998, 0.055], ["Si", 0.1659, 0.1652, 0.0548], ["Si", 0.3334, 0.4994, 0.0552], ["Si", 0.4991, 0.8329, 0.055], ["Si", 0.4991, 0.3329, 0.055], ["Si", 0.6662, 0.6667, 0.055], ["Si", 0.8328, 0.9991, 0.0554], ["Si", 0.6659, 0.1665, 0.0552], ["Si", 0.8331, 0.4999, 0.0556], ["Si", 0.0004, 0.8333, 0.0552], ["Si", 0.9997, 0.3325, 0.0558], ["C", 0.1667, 0.5, 0.069], ["C", 0.3333, 0.8333, 0.069], ["C", 0.1667, 1.0, 0.069], ["C", 0.3333, 0.3333, 0.069], ["C", 0.5, 0.6667, 0.069], ["C", 0.5, 0.1667, 0.069], ["C", 0.6667, 0.5, 0.069], ["C", 0.8333, 0.8333, 0.069], ["C", 0.6667, 1.0, 0.069], ["C", 0.8333, 0.3333, 0.069], ["C", 0.0, 0.6667, 0.069], ["C", 0.0, 0.1667, 0.069], ["Si", 0.1667, 0.5, 0.1106], ["Si", 0.3333, 0.8333, 0.1106], ["Si", 0.1667, 1.0, 0.1106], ["Si", 0.3333, 0.3333, 0.1106], ["Si", 0.5, 0.6667, 0.1106], ["Si", 0.5, 0.1667, 0.1106], ["Si", 0.6667, 0.5, 0.1106], ["Si", 0.8333, 0.8333, 0.1106], ["Si", 0.6667, 1.0, 0.1106], ["Si", 0.8333, 0.3333, 0.1106], ["Si", 0.0, 0.6667, 0.1106], ["Si", 0.0, 0.1667, 0.1106], ["C", 0.1667, 0.6667, 0.1245], ["C", 0.3333, 0.0, 0.1245], ["C", 0.1667, 0.1667, 0.1245], ["C", 0.3333, 0.5, 0.1245], ["C", 0.5, 0.8333, 0.1245], ["C", 0.5, 0.3333, 0.1245], ["C", 0.6667, 0.6667, 0.1245], ["C", 0.8333, 0.0, 0.1245], ["C", 0.6667, 0.1667, 0.1245], ["C", 0.8333, 0.5, 0.1245], ["C", 0.0, 0.8333, 0.1245], ["C", 0.0, 0.3333, 0.1245], ["Si", 0.1667, 0.6667, 0.1659], ["Si", 0.3333, 0.0, 0.1659], ["Si", 0.1667, 0.1667, 0.1659], ["Si", 0.3333, 0.5, 0.1659], ["Si", 0.5, 0.8333, 0.1659], ["Si", 0.5, 0.3333, 0.1659], ["Si", 0.6667, 0.6667, 0.1659], ["Si", 0.8333, 0.0, 0.1659], ["Si", 0.6667, 0.1667, 0.1659], ["Si", 0.8333, 0.5, 0.1659], ["Si", 0.0, 0.8333, 0.1659], ["Si", 0.0, 0.3333, 0.1659], ["C", 1.0, 0.5, 0.1796], ["C", 0.1667, 0.8333, 0.1796], ["C", 0.0, 0.0, 0.1796], ["C", 0.1667, 0.3333, 0.1796], ["C", 0.3333, 0.6667, 0.1796], ["C", 0.3333, 0.1667, 0.1796], ["C", 0.5, 0.5, 0.1796], ["C", 0.6667, 0.8333, 0.1796], ["C", 0.5, 1.0, 0.1796], ["C", 0.6667, 0.3333, 0.1796], ["C", 0.8333, 0.6667, 0.1796], ["C", 0.8333, 0.1667, 0.1796], ["Si", 1.0, 0.5, 0.2212], ["Si", 0.1667, 0.8333, 0.2212], ["Si", 0.0, 0.0, 0.2212], ["Si", 0.1667, 0.3333, 0.2212], ["Si", 0.3333, 0.6667, 0.2212], ["Si", 0.3333, 0.1667, 0.2212], ["Si", 0.5, 0.5, 0.2212], ["Si", 0.6667, 0.8333, 0.2212], ["Si", 0.5, 1.0, 0.2212], ["Si", 0.6667, 0.3333, 0.2212], ["Si", 0.8333, 0.6667, 0.2212], ["Si", 0.8333, 0.1667, 0.2212], ["C", 0.1667, 0.6667, 0.2351], ["C", 0.3333, 0.0, 0.2351], ["C", 0.1667, 0.1667, 0.2351], ["C", 0.3333, 0.5, 0.2351], ["C", 0.5, 0.8333, 0.2351], ["C", 0.5, 0.3333, 0.2351], ["C", 0.6667, 0.6667, 0.2351], ["C", 0.8333, 0.0, 0.2351], ["C", 0.6667, 0.1667, 0.2351], ["C", 0.8333, 0.5, 0.2351], ["C", 0.0, 0.8333, 0.2351], ["C", 0.0, 0.3333, 0.2351], ["H", 0.1667, 0.6667, 0.2586], ["H", 0.3333, 0.0, 0.2586], ["H", 0.1667, 0.1667, 0.2586], ["H", 0.3333, 0.5, 0.2586], ["H", 0.5, 0.8333, 0.2586], ["H", 0.5, 0.3333, 0.2586], ["H", 0.6667, 0.6667, 0.2586], ["H", 0.8333, 0.0, 0.2586], ["H", 0.6667, 0.1667, 0.2586], ["H", 0.8333, 0.5, 0.2586], ["H", 0.0, 0.8333, 0.2586], ["H", 0.0, 0.3333, 0.2586], ["O", 0.4084, 0.3756, 0.9041], ["O", 0.8117, 0.2519, 0.7987], ["O", 0.07, 0.4374, 0.7378], ["Hf", 0.6426, 0.743, 0.798], ["Hf", 0.7098, 0.3118, 0.8765], ["Hf", 0.9158, 0.1845, 0.8836], ["O", 0.8526, 0.5748, 0.746], ["O", 0.6888, 0.7052, 0.7567], ["Hf", 0.9141, 0.4666, 0.7161], ["O", 0.1717, 0.8284, 0.6384], ["O", 0.1128, 0.3272, 0.901], ["O", 0.8299, 0.5365, 0.8621], ["Hf", 0.4114, 0.833, 0.7233], ["Hf", 0.9673, 0.9493, 0.8369], ["O", 0.7537, 0.9223, 0.8257], ["O", 0.3244, 0.6409, 0.9635], ["O", 0.5581, 0.882, 0.7867], ["Hf", 0.958, 0.2538, 0.7633], ["O", 0.8782, 0.8223, 0.8709], ["O", 0.3388, 0.1594, 0.963], ["O", 0.7205, 0.1321, 0.8599], ["O", 0.0037, 0.1423, 0.8504], ["O", 0.3323, 0.8604, 0.6864], ["O", 0.6843, 0.4317, 0.9102], ["Hf", 0.3051, 0.4192, 0.876], ["O", 0.7155, 0.7063, 0.6981], ["O", 0.9445, 0.6969, 0.9125], ["Hf", 0.515, 0.6741, 0.935], ["Hf", 0.358, 0.3285, 0.6664], ["Hf", 0.7943, 0.8938, 0.7288], ["O", 0.6882, 0.7007, 0.914], ["O", 0.0021, 0.0192, 0.639], ["O", 0.5092, 0.1068, 0.8045], ["O", 0.1772, 0.3234, 0.6387], ["O", 0.1581, 0.3312, 0.9647], ["O", 0.651, 0.836, 0.9633], ["Hf", 0.6785, 0.0405, 0.9358], ["Hf", 0.6325, 0.5159, 0.7298], ["Hf", 0.5414, 0.6869, 0.6728], ["O", 0.1914, 0.2885, 0.6942], ["O", 0.6711, 0.353, 0.9641], ["O", 0.9715, 0.9694, 0.9641], ["Hf", 0.6997, 0.628, 0.8704], ["O", 0.0189, 0.6112, 0.801], ["Hf", 0.6393, 0.0253, 0.8224], ["O", 0.4985, 0.4996, 0.9621], ["O", 0.4801, 0.6208, 0.8689], ["O", 0.419, 0.4602, 0.7521], ["O", 0.8385, 0.6681, 0.9645], ["O", 0.1671, 0.9937, 0.6901], ["O", 0.0047, 0.5004, 0.9131], ["O", 0.7204, 0.4272, 0.7006], ["O", 0.4734, 0.0336, 0.7378], ["La", 0.9423, 0.8095, 0.6735], ["O", 0.5403, 0.271, 0.8543], ["O", 0.3182, 0.3295, 0.8371], ["O", 0.8413, 0.0145, 0.9121], ["Hf", 0.3673, 0.1606, 0.8276], ["O", 0.6577, 0.8161, 0.64], ["O", 0.6703, 0.6261, 0.8287], ["O", 0.1772, 0.9946, 0.8378], ["O", 0.8417, 0.0432, 0.7591], ["O", 0.3209, 0.6156, 0.6917], ["La", 0.3026, 0.739, 0.7975], ["O", 0.1547, 0.2649, 0.7556], ["Hf", 0.9133, 0.8724, 0.9253], ["La", 0.679, 0.2171, 0.6724], ["Hf", 0.4928, 0.3077, 0.9348], ["Hf", 0.3206, 0.0157, 0.6635], ["O", 0.46, 0.1328, 0.9138], ["O", 0.9277, 0.3185, 0.6867], ["O", 0.1097, 0.3886, 0.7999], ["O", 0.9775, 0.8835, 0.7375], ["O", 0.489, 0.5047, 0.6397], ["Hf", 0.6109, 0.1882, 0.7643], ["La", 0.23, 0.0793, 0.7377], ["O", 0.5276, 0.8538, 0.9121], ["O", 0.3248, 0.2057, 0.7882], ["O", 0.4237, 0.5974, 0.8026], ["O", 0.045, 0.6463, 0.6939], ["Hf", 0.8543, 0.5219, 0.9397], ["O", 0.794, 0.2636, 0.7409], ["O", 0.1928, 0.6136, 0.8537], ["O", 0.1766, 0.8364, 0.9638], ["O", 0.7661, 0.2217, 0.9118], ["O", 0.9323, 0.3798, 0.8625], ["O", 0.5066, 0.0043, 0.9631], ["O", 0.3246, 0.6623, 0.7489], ["O", 0.3189, 0.5786, 0.9104], ["Hf", 0.2735, 0.959, 0.9286], ["O", 0.3226, 0.1693, 0.6351], ["O", 0.4334, 0.2054, 0.686], ["O", 0.9998, 0.4928, 0.9661], ["O", 0.494, 0.0207, 0.6386], ["O", 0.5729, 0.3366, 0.7543], ["Hf", 0.9952, 0.1891, 0.6674], ["O", 0.4564, 0.8793, 0.8426], ["Hf", 0.3037, 0.3833, 0.7913], ["Hf", 0.2703, 0.4634, 0.7256], ["Hf", 0.9833, 0.7488, 0.7703], ["O", 0.2392, 0.8016, 0.8973], ["O", 0.0331, 0.5167, 0.6374], ["Hf", 0.3892, 0.7552, 0.8775], ["O", 0.897, 0.0212, 0.6944], ["O", 0.6639, 0.3401, 0.6367], ["O", 0.1215, 0.9871, 0.9136], ["O", 0.8232, 0.1557, 0.9659], ["O", 0.8331, 0.663, 0.637], ["O", 0.1954, 0.8572, 0.7649], ["O", 0.8365, 0.1659, 0.6381], ["Hf", 0.0382, 0.629, 0.8804], ["Hf", 0.1484, 0.4666, 0.9378], ["O", 0.9144, 0.8377, 0.7992], ["Hf", 0.1876, 0.6588, 0.6636], ["Hf", 0.9717, 0.4293, 0.8201], ["O", 0.4685, 0.4875, 0.6974], ["O", 0.5892, 0.8506, 0.7068], ["O", 0.3529, 0.6773, 0.6375]]}, "definitions": "The barrier for holes is the channel's valence edge less the insulator's, and that for electrons is the insulator's conduction edge less the channel's. By our own rule, the glass's valence edge passes over one filled level for every 20 anions, which in oxides usually puts it 0.2 to 0.7 eV under the highest, and with nitrogen can put it further. Its conduction edge passes over up to as many empty levels that are spread over fewer than ten atoms.", "run_times": ["r²SCAN and HSE06 on the channel's crystal (8 atoms): 8 s on 16 vCPUs (Intel Xeon).", "melt, quench and vibrations of the glass with PET-MAD, 6 runs (106 atoms): 1,339 to 1,938 s each on 4 vCPUs (AMD EPYC).", "r²SCAN relaxation of the glass in the DFT code, 6 runs (106 atoms): 173 to 441 s each on 16 vCPUs (AMD EPYC, Intel Xeon).", "levels of the glass in the DFT code, once with HSE06 and twice with dielectric-dependent PBE0, 6 runs (106 atoms): 516 to 2,639 s each on 16 vCPUs (AMD EPYC, Intel Xeon).", "melt and quench of the insulator on the channel with PET-MAD, 10 runs (286 atoms): 1,060 to 1,628 s each on 16 vCPUs (AMD EPYC, Intel Xeon).", "r²SCAN relaxation of the stack in the DFT code, 10 runs (382 atoms): 290 to 804 s each on 16 vCPUs (AMD EPYC, Intel Xeon)."]}